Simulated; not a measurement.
{"formula": "Cu2MgSnSe4", "space_group": "I-42m", "property": "Pockels effect", "method": {"name": "r²SCAN perturbation theory for χ⁽²⁾, the Raman tensors, the Born charges and the vibrations at Γ, in a clamped cell at 0 K and at low optical frequency", "program": "The DFT code, with our own scripts for combining those by Veithen, Gonze and Ghosez's formula", "known_error": "The error of these figures isn't known, since our tests against measurement counted no such run."}, "notes": ["Copper's filled 3d levels lie too high in r²SCAN, which often makes the gap far too narrow, so the electrons' response may be several times too large.", "The values leave out spin–orbit coupling.", "The remaining notes are on the crystal's structure and ground state.", "r²SCAN puts Cu's and Ag's filled d levels too high, so such a compound's gap is typically 0.6 to 1.1 eV too narrow, and can close."], "caution": "Some of these results are doubtful; see the notes after them.", "structure": {"cell": {"a": 5.799, "c": 11.425}, "sites": [["Cu", "4d", 0, 0.5, 0.25], ["Mg", "2a", 0, 0, 0], ["Sn", "2b", 0, 0, 0.5], ["Se", "8i", 0.2505, 0.2505, 0.1373]], "relaxed_in": "r²SCAN", "starting_structure": "a calculated one from the Open Quantum Materials Database"}, "values": {"largest_r_pm_per_V": null, "largest_n3r_pm_per_V": null, "largest_n3r_over_the_permittivity_along_the_field_pm_per_V": null}, "ground_state": {"method": "r²SCAN", "program": "dft", "energy_above_hull_meV_per_atom": 20, "magnetic_order": "none"}, "notes_on_the_results": {"notes": ["This run failed a check, so its figures are only in these notes, as calculated, and aren't given as values. In r²SCAN the gap is only 0.22 eV, under our limit of 0.3 eV, below which a response of third order may be far off. In r²SCAN the least direct gap is only 0.22 eV, under our limit of 0.7 eV, below which a response of third order depends strongly on the gap, and may not be converged. In r²SCAN the least direct gap is only 0.22 eV, under our limit of 0.3 eV, below which the response to a field may not be converged.", "The electrons' response keeps r²SCAN's own gap, which is about 0.2 eV on its k-mesh, though a mesh can miss the band edges. The cell is clamped, as above its acoustic resonances, so the part that a piezoelectric strain adds is left out.", "r in pm/V, with its electrons' and its ions' parts in brackets, and x, y and z along a, b and c: r₆₃ = −12.1 (−12.5, +0.38), r₄₁ = −11.8 (−10.9, −0.87), and symmetry gives the rest.", "The largest coefficient for any polarisation of the light and direction of the field is 13.7 pm/V, for light polarised at θ = 56° from z and φ = 45° from x, and a field at θ = 53° from z and φ = 45° from x. The clamped permittivity along that field is 13.1.", "Of that coefficient, taken as positive, the electrons give +13.2 pm/V and the ions +0.49. The ions' largest parts come from the vibrations at 177 cm⁻¹ (+1.23 pm/V, with its kinetic energy 54% on Se and 45% on Cu), 219 cm⁻¹ (−0.64 pm/V, with 61% on Se and 39% on Sn) and 265 cm⁻¹ (−0.61 pm/V, with 81% on Mg and 18% on Se).", "The electrons' refractive index n at low frequency is 3.212 for light polarised across c and 3.442 along it. A field E changes the refractive index n by −n³rE/2.", "The product n³r reaches 489 pm/V, for about the same light and field as r.", "The ratio of n³r to the clamped permittivity along the field reaches 37.5 pm/V, for about the same light and field as n³r. That permittivity is 13.0."]}, "run_times": {"this_property": ["r²SCAN DFPT Raman tensors and χ⁽²⁾ with their ground state (8 atoms, 4×4×4 k-mesh, 8×8×8 k-mesh for the density and further k-points of its own for the field's response): 9.6 min on 16 vCPUs (AMD EPYC).", "r²SCAN DFPT Γ-point phonons, permittivity and Born charges with their ground state (8 atoms, 200 k-points, 10×10×10 k-mesh for the density and further k-points of its own for the field's response): 2.3 min on 16 vCPUs (AMD EPYC).", "Together these used 3.2 vCPU-hours."]}}